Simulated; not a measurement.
{"formula": "V6ZnAl5", "space_group": "Immm", "property": "Bader charges", "method": {"name": "r²SCAN, with Bader's analysis of the density", "program": "our DFT code", "known_error": "In our tests on over 100 crystals, our DFT code's and VASP's mean charges of an element differed by 0.01 e in the median, and by about 0.3 e at most, in perchlorates, where our DFT code's match a calculation with all the electrons."}, "notes": ["Sites are numbered by element in the order of the structure's list, and are given only where an element's atoms differ by 0.05 e or more.", "A Bader charge is not an oxidation state: in a salt it's usually smaller, and in an alloy it also counts how the atoms share the space.", "Our own script averages the atoms' charges, and gives any maximum of the density on a bond between two like atoms of a non-metal or metalloid to those atoms.", "Electrons between the atoms, as in an electride, count as an atom's unless the density has a maximum there.", "The remaining notes are on the crystal's structure and ground state.", "r²SCAN can give a metal moments that are too large, or that the real one lacks, and can choose the wrong order.", "r²SCAN's large moments on V made several metals' volumes over 5% too large in our tests."], "values": {"mean_charges_e": {"V": 0.29, "Zn": -1.01, "Al": -0.14}, "charges_of_unlike_sites_e": {"V1": 0.26, "V2": 0.31, "Al1": -0.24, "Al2": 0.0, "Al3": -0.24}, "mean_basin_volumes_Å3": {"V": 13.6, "Zn": 17.7, "Al": 15.1}}, "structure": {"cell": {"a": 4.102, "b": 8.071, "c": 10.557}, "sites": [["V", "4g", 0, 0.2595, 0], ["V", "8l", 0, 0.2458, 0.332], ["Zn", "2b", 0, 0.5, 0.5], ["Al", "2c", 0.5, 0.5, 0], ["Al", "4i", 0, 0, 0.1581], ["Al", "4j", 0.5, 0, 0.3287]], "relaxed_in": "r²SCAN", "starting_structure": "a calculated one from the Alexandria database"}, "ground_state": {"method": "r²SCAN", "program": "our DFT code", "energy_above_hull_meV_per_atom": 10, "magnetic_order": "antiferromagnetic"}, "run_times": {"this_property": ["Our DFT code, r²SCAN single point with Bader charges (12 atoms, 540 k-points, spin-polarised): 45 s on 16 vCPUs (AMD EPYC)."]}}